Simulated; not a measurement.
{"step": "H2O* + O* → 2 OH*", "face": "Ir(111)", "about": "Part of a network of reactions for the thermal atomic layer deposition of Ir on itself. The slab was cut from the crystal at rev-vdW-DF2's lattice (a = 3.859 Å), and is 11.1 Å thick, with its lowest 67% of atoms held. In rev-vdW-DF2's tests of this slab with Cl, CO and an adatom, a finer k-mesh than the energies' moved an energy of adsorption by up to 0.02 eV (1.0%), a wider cell (where the site was the same) by 0.05 eV (2.3%), and more held layers by 0.06 eV (2.9%), where the percentages are of those energies' mean size.", "method": "Plane-wave PAW DFT in our DFT code. rev-vdW-DF2 made the structures and vibrations, from starts that learned potentials proposed, and r²SCAN+rVV10, optB88-vdW and RPBE are single points on those structures. optB88-vdW is close kin to rev-vdW-DF2, so their agreement shows little, and RPBE has no dispersion, so it binds large fragments too weakly. A star marks what is adsorbed. Each fragment is alone in its cell on a clean face, where a film that grows is crowded and rough. Energies are electronic, with no zero-point energy unless they say so. The slab is Ir96, with its lowest 64 atoms held, in a cell of 1.03 nm² by 27.5 Å, with a dipole correction. Its k-mesh is 2×2 shifted for structures and 3×3 shifted for energies, which are extrapolated from a Gaussian smearing of 0.2 eV. Each energy had a search for lower electronic states. rev-vdW-DF2's also tested for a magnet, and the other methods have spin only where it found one. Wavenumbers are with the slab held still, so by the reduced mass the stretch of a bond to one of its atoms is too low, by up to about half where that atom is much the lighter. Reactants and products are each at their lowest found, and apart, from runs that aren't among those timed here. Atoms count as bonded within 1.22 times the sum of their covalent radii plus 0.1 Å, and hollows of different stacking aren't told apart.", "search": "The learned potential PET-MAD began 18 scans and 40 guesses with the bonds half made, and refined the lowest, which it also tried at 24 other places. Another learned potential climbed from 32 copies of the lowest tops. DFT tried 1 of the lowest paths, and a lower one may exist. Moves between sites and conformers are taken to be faster than the step. One calculator jumped between all these structures, which is the likely cause of any warning on its trajectory's energy.", "known_errors": ["Against 15 barriers of small molecules on Ru, Rh, Ir and NiAl, derived from measurements (three are those of functionals that match molecular beams, one of them RPBE), the mean absolute error was 0.41 eV (46% of the mean size) in rev-vdW-DF2, 0.50 (55%) in r²SCAN+rVV10, 0.35 (39%) in optB88-vdW and 0.16 (18%) in RPBE. On average rev-vdW-DF2 put the 7 from the gas 0.56 eV (77%) too low, the 5 splittings on the surface 0.29 eV (31%) too low and the 3 recombinations 0.28 eV (22%) too high. In rev-vdW-DF2, 29 differences between them of over 0.2 eV (0.87 on average) were 58% off, and 86% had the right sign. So rev-vdW-DF2 missed our pass mark (0.2 eV and 25%, with differences under 50% off and 85% right in sign). RPBE met it. Trends between faces are barely tested. No measured case had a halogen, a precursor or a large ligand, or was on Mo or a silicide.", "A random 162 steps were searched again on PET-MAD alone, about three times as hard and from another seed. In rev-vdW-DF2 its top was over 0.1 eV lower (about 14% of a typical barrier) in 24, and that much higher in 11. Only 10 of the lower ones were converged saddles that lead to the products, and those were at most 0.5 eV lower.", "As a test of the program alone, VASP made r²SCAN+rVV10 single points on the same structures for 1099 steps of smaller fragments without spin. Its barriers differed from our DFT code's by a mean 0.004 eV (0.6% of their mean size), and by at most 0.03."], "outcome": "The top is a saddle that was converged on DFT's forces, with a negative curvature along its mode. DFT relaxations from its two sides gave the structures before and after it. Those could stop at 0.05 eV/Å, so either may be a shelf and no true minimum.", "top_above_the_reactants_eV": {"rev-vdW-DF2": 0.28, "r²SCAN+rVV10": 0.3, "optB88-vdW": 0.28, "RPBE": 0.35, "range": "0.07 eV, 23% of their mean size (0.02 eV without RPBE)"}, "reaction_energy_eV": {"rev-vdW-DF2": 0.49, "r²SCAN+rVV10": 0.47, "optB88-vdW": 0.48, "RPBE": 0.58, "range": "0.11 eV, 22% of their mean size (0.02 eV without RPBE)", "signs": "agree"}, "rates": {"about": "By transition-state theory, at kT/h over the highest in free energy of the top and the two sides, with no tunnelling, diffusion or count of equivalent paths. Where two fragments meet, a constant is per site, and is to be multiplied by both coverages. The adsorbate's atoms vibrate harmonically on a rigid slab, with imaginary modes and those under 50 cm⁻¹ raised to that, which understates the entropy of what is loosely bound.", "°C": [200, 300, 400], "forward": {"rev-vdW-DF2_zero_point_change_to_the_top_eV": -0.09, "rev-vdW-DF2_prefactor_over_the_top_at_300_°C_per_s": "3.6e+11", "log10_rate_constant_per_s": {"rev-vdW-DF2": [6.8, 7.7, 8.4], "r²SCAN+rVV10": [7.0, 7.9, 8.5], "optB88-vdW": [6.8, 7.8, 8.4], "RPBE": [5.8, 6.9, 7.7], "range": [1.2, 1.0, 0.8], "range_without_RPBE": [0.2, 0.2, 0.1]}}, "backward": "In every method its free energy only falls, so it's at the theory's ceiling of kT/h, about 1e13 per s."}, "in_rev-vdW-DF2": {"apart": {"H2O*": "O to 1 Ir", "O*": "O to 3 Ir", "OH*": "O to 2 Ir"}, "along_the_path": {"before": {"eV_against_the_top_on_the_structures_mesh": -0.36, "parting_O1–H2_Å": 0.98, "forming_H2–O4_Å": 2.24, "bonded": "O to 1 Ir; O to 3 Ir"}, "top": {"eV_against_the_top_on_the_structures_mesh": 0.0, "parting_O1–H2_Å": 1.23, "forming_H2–O4_Å": 1.2, "bonded": "O to 1 Ir; O to 2 Ir"}, "after": {"eV_against_the_top_on_the_structures_mesh": -0.04, "parting_O1–H2_Å": 1.52, "forming_H2–O4_Å": 1.04, "bonded": "O to 1 Ir; O to 2 Ir"}}, "at_the_top": {"bonds_to_the_slab_Å": {"O1–Ir(s)": [2.1], "O4–Ir(s)": [2.06, 2.07]}, "own_bonds_Å": {"O1–H2": 1.23, "O1–H3": 0.98, "H2–O4": 1.2}, "bader_charge_e": -0.77, "bader_charges_e": {"O1": -1.03, "H2": 0.6, "H3": 0.56, "O4": -0.89}, "work_function_eV": {"clean": 5.75, "with_it": 5.55}, "d_band_centre_of_the_bonded_atoms_when_clean_eV": -2.13, "largest_move_of_a_slab_atom_Å": 0.08, "wavenumbers_cm-1": "784i 148 187 292 431 524 549 635 818 1330 1500 3633", "structure_Å": "O1 0.00 0.00 2.12; H2 -0.05 -1.23 2.06; H3 -0.82 0.36 2.51; O4 -0.05 -2.34 1.61; Ir(s) -0.06 0.25 0.04; Ir(s) -1.43 -2.20 0.07; Ir(s) 1.31 -2.20 0.07"}}, "notes": ["In rev-vdW-DF2, r²SCAN+rVV10, optB88-vdW, RPBE the top lies below the reactants or the products, so the barrier is only the rise to the higher of those."], "notes_on_the_results": {"doubts": ["The minimum just after the top lies 0.33 eV below the products apart, so the way back from there is that much higher."]}, "run_times": ["a search for a fragment's poses with the learned potential PET-MAD (99 atoms): 118 s on 16 vCPUs (AMD EPYC).", "a search for a step's saddles with the learned potential PET-MAD (100 atoms): 1,570 s on 16 vCPUs (AMD EPYC).", "rev-vdW-DF2 search for a saddle and its ends in our DFT code, with the learned potential PET-MAD choosing the steps (100 atoms): 519 s on 16 vCPUs (AMD EPYC).", "rev-vdW-DF2 relaxation of a slab in our DFT code (96 atoms): 58 s on 16 vCPUs (AMD EPYC).", "rev-vdW-DF2 single point on a slab in our DFT code, with a search for lower electronic states, 3 runs (96 to 100 atoms): 30 to 457 s each on 16 vCPUs (AMD EPYC).", "r²SCAN+rVV10 single point on a slab in our DFT code, with a search for lower electronic states, 2 runs (96 to 100 atoms): 195 to 206 s each on 16 vCPUs (AMD EPYC).", "optB88-vdW single point on a slab in our DFT code, with a search for lower electronic states, 2 runs (96 to 100 atoms): 52 to 88 s each on 16 vCPUs (AMD EPYC).", "RPBE single point on a slab in our DFT code, with a search for lower electronic states, 2 runs (96 to 100 atoms): 39 to 52 s each on 16 vCPUs (AMD EPYC).", "searches for saddles and their ends with a learned potential, and not DFT (100 atoms): 28 s on one shared H100.", "rev-vdW-DF2 force constants of an adsorbate by finite differences in our DFT code (100 atoms): 477 s on 16 vCPUs (AMD EPYC)."]}